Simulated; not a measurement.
{"formula": "RbTlGeO2S", "space_group": "P-1", "property": "spin–orbit splittings at the band edges", "method": {"name": "r²SCAN with spin–orbit coupling", "program": "dft", "known_error": "In our tests on 11 semiconductors with no atom heavier than tellurium, r²SCAN's split-off energies were typically 5% under the measured ones (in Carrier and Wei, arXiv:cond-mat/0403409), while its gaps are usually too narrow, and its spin splittings have had only one test against measurement (Sakano et al., arXiv:1205.3005)."}, "notes": ["The bands, and so the gap, were made self-consistent with spin–orbit coupling, with no atom moved.", "The crystal has an inversion, which with time reversal keeps every level twofold, so no band's spins are split.", "Coordinates of k are in the reciprocal axes of the conventional cell.", "The remaining notes are on the crystal's structure and ground state.", "The gap in r²SCAN is typically 20 to 30% too narrow, by our tests.", "With spin–orbit coupling a gap in r²SCAN is usually too narrow, so it needn't be nearer the real one than the gap without."], "values": {"r²SCAN_gap_without_the_coupling_eV": 2.69, "r²SCAN_gap_with_the_coupling_eV": 2.49, "valence_top_at": "zone-boundary point k = (0.5, 0, 0)", "conduction_bottom_at": "near k = (0.57, 0.35, 0.25)", "valence_spin_splitting_meV": 0, "valence_spin_splitting_coefficient_α_eV_Å": 0, "conduction_spin_splitting_meV": 0, "conduction_spin_splitting_coefficient_α_eV_Å": 0}, "structure": {"cell": {"a": 6.464, "b": 6.86, "c": 7.593, "alpha": 85.12, "beta": 68.82, "gamma": 62.77}, "sites": [["Rb", "2i", 0.1341, 0.1395, 0.1124], ["Tl", "2i", 0.3087, 0.2607, 0.5921], ["Ge", "2i", 0.4263, 0.4573, 0.1786], ["O", "2i", 0.2979, 0.5235, 0.9885], ["O", "2i", 0.5051, 0.8093, 0.7683], ["S", "2i", 0.2065, 0.7085, 0.4148]], "relaxed_in": "r²SCAN", "starting_structure": "a calculated one from the Open Quantum Materials Database"}, "ground_state": {"method": "r²SCAN", "program": "dft", "energy_above_hull_meV_per_atom": 80, "magnetic_order": "none"}, "notes_on_the_results": {"notes": ["Without the coupling, neither edge is a threefold level that lies clear of the other bands, so no split-off energy is given."]}, "run_times": {"this_property": ["r²SCAN+SOC single point with band energies (12 atoms, 48 k-points, with a search for the band edges over many further k-points): 30 s on 16 vCPUs (Intel Xeon)."]}}